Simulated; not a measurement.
{"formula": "Y2MgAu4Si3", "space_group": "P-4m2", "property": "optical response and colour of a metal", "method": {"name": "r²SCAN", "program": "dft", "known_error": "In our tests on 21 metals, its reflectance near 633 nm missed the measured one by 4 percentage points in the median, but by 19 to 28 in copper, TiN and AuAl₂, and in an earlier test by 38 in VN."}, "notes": ["The spectrum is that of independent particles, without local fields or spin–orbit coupling. The free electrons' damping isn't calculated, but taken as 0.1 eV. The transitions between bands are smeared by 0.1 eV, and their lifetimes, which would smooth peaks and dips, are left out.", "A reflectance is a flat surface's at normal incidence, and the colour is that of its mirror reflection in daylight. They and ε are means over polarisations. The film is free-standing and has that mean ε, and the sunlight is AM1.5G. The sphere is far smaller than the wavelength, and a value for a range is a mean over photon energy. The dip is the lowest clear local minimum from 390 to 750 nm, and its place is only rough.", "r²SCAN puts the filled d bands of Au too high, so any transitions from them begin too low, in a true metal by some tenths of an eV.", "The lowest plasmon is taken as the first energy at which ε₁ rises through zero with an ε₂ under 2, or under 5 if that zero is sharp. The strongest peak of energy loss can lie far higher. Over 8 eV ε₁ often grazes zero, so the plasmon can be many eV wide, and another zero could have counted. Its energy hasn't been tested against measurement."], "structure": {"cell": {"a": 4.167, "c": 10.943}, "sites": [["Y", "2g", 0, 0.5, 0.2691], ["Mg", "1a", 0, 0, 0], ["Au", "1c", 0.5, 0.5, 0.5], ["Au", "1d", 0, 0, 0.5], ["Au", "2g", 0, 0.5, 0.8555], ["Si", "1b", 0.5, 0.5, 0], ["Si", "2g", 0, 0.5, 0.6373]], "relaxed_in": "r²SCAN", "starting_structure": "a calculated one from the Alexandria database"}, "values": {"unscreened_plasma_energy_of_free_electrons_eV": 4.2, "least_unscreened_plasma_energy_over_polarisations_eV": 3.83, "polarisation_of_plasmon_and_onset": "across c", "lowest_plasmon_eV": 14.35, "interband_onset_eV": null, "reflectance_percent": {"450 nm": 52, "550 nm": 49, "633 nm": 46, "650 nm": 47}, "permittivity_at_633_nm": {"ε1": 3.1, "ε2": 15}, "dip_in_reflectance": {"wavelength_nm": 620, "reflectance_percent": 46}, "interband_ε2": {"0.5 eV": 73, "0.75 eV": 42, "1 eV": 25, "1.25 eV": 19, "1.5 eV": 15, "2 eV": 15, "3 eV": 13, "5 eV": 8.0}, "colour_CIELAB": {"L*": 75, "a*": -1, "b*": -3, "C*": 3}, "sunlight_absorbed_by_an_opaque_piece_percent": 45, "daylight_through_a_10_nm_film_percent": 27, "width_of_hyperbolic_range_eV": 0.0, "absorption_of_a_small_sphere_in_water_um2_per_um3": {"400 to 700 nm": 15, "700 to 1350 nm": 7.5}, "mean_interband_ε2_from_800_to_2500_nm": 32}, "ground_state": {"method": "r²SCAN", "program": "dft", "energy_above_hull_meV_per_atom": 52, "magnetic_order": "none"}, "notes_on_the_results": {"notes": ["The free electrons' plasma energy is 4.20 eV (4.4 across c and 3.8 along c). The plasmon is given for light polarised across c, where the crystal conducts best. That polarisation's ε₁ first rises through zero at 1.46 eV, but with an ε₂ of 14 that is too damped to count as a plasmon. The lowest zero that is sharp, or has little loss, is the plasmon at 14.35 eV.", "Up to 8 eV, the mean ε₂ of the transitions between bands has a local peak of 70 at 0.6 eV. For light polarised across c, the ε₂ of the transitions between bands is already over 1 at 0.3 eV, the lowest energy that is looked at, so no onset is given. A clear window, in which it stays under 1 just above the plasmon, is looked for only where the plasmon lies under 5 eV.", "At 633 nm, by axis, ε is 6.0 + 13i across c and −2.6 + 20i along c. Depending on the polarisation, it reflects 41% across c and 56% along c, a contrast of 15 points.", "The absorption of a small sphere of it in water has no strong, clear peak between 0.5 and 5 eV, but rises to 63 μm² per μm³ by 5 eV. The sphere's plasmon needs ε₁ near −3.5 and a small ε₂.", "From 1.46 eV to 2.80 eV, ε₁ is negative for one polarisation and positive for another, and that is the widest of several such stretches. But to count as hyperbolic it has to be larger in size than ε₂ in both, and no such range is 0.05 eV wide. Within that stretch it comes nearest at 2.08 eV, where ε is 8.6 + 14i across c and −3.0 + 18i along c."]}, "run_times": {"this_property": ["r²SCAN single point with independent-particle optics (10 atoms, 324 k-points, 162-point k-mesh for the optics, 128 bands, k·p interpolation between the k-points): 1.8 min on 4 vCPUs (AMD EPYC)."]}}